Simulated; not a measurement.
{"formula": "RbNa6SbO6", "space_group": "R-3m", "property": "spin–orbit splittings at the band edges", "method": {"name": "r²SCAN with spin–orbit coupling", "program": "dft", "known_error": "In our tests on 11 semiconductors with no atom heavier than tellurium, r²SCAN's split-off energies were typically 5% under the measured ones (in Carrier and Wei, arXiv:cond-mat/0403409), while its gaps are usually too narrow, and its spin splittings have had only one test against measurement (Sakano et al., arXiv:1205.3005)."}, "notes": ["The bands, and so the gap, were made self-consistent with spin–orbit coupling, with no atom moved.", "The crystal has an inversion, which with time reversal keeps every level twofold, so no band's spins are split.", "The remaining notes are on the crystal's structure and ground state.", "The gap in r²SCAN is typically 20 to 30% too narrow, by our tests."], "structure": {"cell": {"a": 9.32, "c": 7.764}, "sites": [["Rb", "3a", 0, 0, 0], ["Na", "18g", 0.3389, 0, 0.5], ["Sb", "3b", 0, 0, 0.5], ["O", "18h", 0.1033, 0.8967, 0.654]], "relaxed_in": "r²SCAN", "starting_structure": "a calculated one, made by putting other elements into a structure from the Materials Project or the Crystallography Open Database and relaxing it with the learned potential PET-OMat"}, "values": {"r²SCAN_gap_without_the_coupling_eV": 2.51, "r²SCAN_gap_with_the_coupling_eV": 2.51, "valence_top_at": "Γ", "conduction_bottom_at": "Γ", "valence_spin_splitting_meV": 0, "valence_spin_splitting_coefficient_α_eV_Å": 0, "conduction_spin_splitting_meV": 0, "conduction_spin_splitting_coefficient_α_eV_Å": 0}, "ground_state": {"method": "r²SCAN", "program": "dft", "energy_above_hull_meV_per_atom": 49, "magnetic_order": "none"}, "notes_on_the_results": {"notes": ["Without the coupling, the valence edge at Γ has three levels within 175 meV. With it, the second pair of levels there lies 169 meV lower than the first, and the third 182 meV lower. The closest fit to one threefold level has a split-off energy of 18 meV. That doesn't count as a value, since unrelated levels can fit so small an energy by chance.", "Without the coupling, the conduction edge isn't a threefold level that lies clear of the other bands, so it gets no split-off energy."]}, "run_times": {"this_property": ["r²SCAN+SOC single point with band energies (14 atoms, 54 k-points, with a search for the band edges over many further k-points): 8 s on 16 vCPUs (AMD EPYC)."]}}